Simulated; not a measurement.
{"formula": "C16H13BrO4", "space_group": "P-1", "property": "effective masses", "method": {"name": "r²SCAN+rVV10 without spin–orbit coupling or phonons, as the bare bands' conductivity masses, averaged over each edge's carriers at 300 K", "program": "The DFT code and BoltzTraP2 26.3.1"}, "notes": ["A carrier's mass is the harmonic mean over directions.", "The distance to the next band is the least at one k-point, among the states within 0.1 eV of the edge.", "A density-of-states mass gives the effective density of states at 300 K, and can lie under the conductivity mass where a band isn't parabolic.", "Values are capped at 50 mₑ. A heavier mass is only rough, and the interpolation's noise can make it far too light.", "Coordinates of k are in the reciprocal axes of the conventional cell.", "The remaining notes are on the crystal's structure and ground state.", "In a crystal of molecules, the gap in r²SCAN+rVV10 was typically 35 to 45% narrower than by G₀W₀ in our tests."], "structure": {"cell": {"a": 7.842, "b": 7.643, "c": 11.152, "alpha": 86.99, "beta": 84.32, "gamma": 89.9}, "sites": [["C", "2i", 0.0287, 0.1281, 0.3485], ["C", "2i", 0.0451, 0.2317, 0.4455], ["C", "2i", 0.0583, 0.7631, 0.0154], ["C", "2i", 0.0863, 0.5244, 0.1636], ["C", "2i", 0.083, 0.4565, 0.7924], ["C", "2i", 0.1028, 0.7126, 0.4887], ["C", "2i", 0.1112, 0.2185, 0.9396], ["C", "2i", 0.1307, 0.9222, 0.683], ["C", "2i", 0.1593, 0.6357, 0.0686], ["C", "2i", 0.1833, 0.3256, 0.8426], ["C", "2i", 0.2647, 0.7596, 0.5192], ["C", "2i", 0.2771, 0.8655, 0.6165], ["C", "2i", 0.3601, 0.2918, 0.7936], ["C", "2i", 0.4086, 0.7283, 0.9427], ["C", "2i", 0.4072, 0.6034, 0.3374], ["C", "2i", 0.4241, 0.7061, 0.4487], ["H", "2i", 0.0894, 0.6341, 0.4119], ["H", "2i", 0.1104, 0.8451, 0.9387], ["H", "2i", 0.1403, 1.0069, 0.7568], ["H", "2i", 0.1385, 0.5414, 0.7179], ["H", "2i", 0.1653, 0.4227, 0.2006], ["H", "2i", 0.1703, 0.2635, 0.4716], ["H", "2i", 0.1906, 0.121, 0.9807], ["H", "2i", 0.3258, 0.6741, 0.2775], ["H", "2i", 0.3516, 0.4748, 0.3643], ["H", "2i", 0.3526, 0.7165, 0.8575], ["H", "2i", 0.4025, 0.9048, 0.6387], ["H", "2i", 0.3994, 0.8634, 0.9702], ["H", "2i", 0.4582, 0.3124, 0.0677], ["O", "2i", 0.3266, 0.6105, 0.0345], ["O", "2i", 0.4294, 0.4285, 0.7237], ["O", "2i", 0.4373, 0.1564, 0.8124], ["O", "2i", 0.4346, 0.2577, 0.5229], ["Br", "2i", 0.2301, 0.0491, 0.259]], "relaxed_in": "r²SCAN+rVV10", "starting_structure": "a measured one from the Crystallography Open Database"}, "values": {"electron_mass_mₑ": 5.9, "electron_masses_by_direction_mₑ": {"at 20° from [110]": 3.3, "at 21° from [1−10]": 4.9, "normal to the ab plane": "over 50"}, "electron_density_of_states_mass_mₑ": 7.8, "effective_density_of_conduction_states_at_300_K_per_cm3": 5.4e+20, "conduction_bottom_at": "near k = (0.28, −0.28, 0.09)", "distance_to_the_next_conduction_band_eV": 0.16, "hole_mass_mₑ": 10, "hole_masses_by_direction_mₑ": {"along a": 3.9, "at 18° from [011]": 40, "at 5° from [01−1]": "over 50"}, "hole_density_of_states_mass_mₑ": 7.5, "effective_density_of_valence_states_at_300_K_per_cm3": 5.1e+20, "valence_top_at": "zone-boundary point k = (0.5, −0.5, 0)", "distance_to_the_next_valence_band_eV": 0.23}, "ground_state": {"method": "r²SCAN+rVV10", "program": "dft", "energy_above_hull_meV_per_atom": 237, "magnetic_order": "none"}, "notes_on_the_results": {"notes": ["Electrons, whose edge lies at a point near k = (0.28, −0.28, 0.09): 3.30 mₑ at 20° from [110], 4.94 at 21° from [1−10] and 770 normal to the ab plane, with a harmonic mean of 5.92. Their density-of-states mass, with all bands and valleys, is 7.78 mₑ. At the edge's own wavevector, the next band lies 0.40 eV higher. Among the states within 0.1 eV of the edge, that vertical distance falls to about 0.16 eV.", "Holes, whose edge lies at the zone-boundary point k = (0.5, −0.5, 0): 3.89 mₑ along a, 39.5 at 18° from [011] and 140 at 5° from [01−1], with a harmonic mean of 10.4. Their density-of-states mass, with all bands and valleys, is 7.49 mₑ. At the edge's own wavevector, the next band lies 0.31 eV lower. Among the states within 0.1 eV of the edge, that vertical distance falls to about 0.23 eV.", "The remaining notes are on the crystal's structure and ground state.", "Its volume ends 7% smaller than in the measured structure from which it began. The calculation leaves out thermal and zero-point expansion."], "on_the_method": {"known_error": "We have no test on crystals of molecules or on bands as narrow as its electrons' and holes', whose masses depend strongly on the functional, and whose real carriers often hop as small polarons."}}, "run_times": {"this_property": ["r²SCAN+rVV10 single point with band energies, 6 runs (68 atoms, 18 k-points): from 7 s (bands at 1 k-point) to 93 s (bands at 320 k-points) on 16 vCPUs, summing to 4.9 min.", "BoltzTraP2, band interpolation and Boltzmann transport (68 atoms, 4 bands, 375 irreducible k-points): 3 s on 4 vCPUs (AMD EPYC).", "Together these used 78 vCPU-minutes."]}}